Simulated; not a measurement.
{"material": "amorphous SiO₂/largely crystalline HfO₂ with an oxide layer of Zr, at 10.9×10¹⁴ cations/cm²", "family": "thinner and thicker dipole layers between amorphous silica and largely crystalline hafnia", "design": {"dopant": "Zr", "codopant": null, "share": 50, "cations": 12}, "added_cations_1e14_per_cm2": {"Zr": 10.88}, "method": "Learned potentials made this structure. NEP89 quenched the two films, and PET-MAD relaxed them, and then, with every mass set to 25 u, melted the middle of the stack at 5000 K, held it at 3200 K for 4.5 ps, cooled it to 1400 K in 9 ps and then to 100 K, and relaxed it. r²SCAN at 500 eV (PAW, Γ point, dipole correction) then relaxed it for up to 12 steps, towards 0.12 eV/Å. Atoms tagged 0 stayed where the potentials put them, and those tagged 2 moved as one body. The undoped stacks' and crystalline oxides' values were calculated beforehand in the DFT code, with the same PAW files. A threshold shift is the vacuum step of a blank, which is the same stack with a layer of HfO₂, less this stack's. The blank's layer has as many cations as this one. What HSE06 adds to the blank is taken from a blank with eight. No cell was tested for whether bonds still join the silica to the hafnia.", "check_against_measurements": "At this dose the method failed its check. With La, Al and Y, mean shifts from the blank were 0.37 V off, where predicting no shift gives 0.29, though the three came out in the measured order. From the stack with no layer, which wasn't the check's zero, they were 0.20 V off. The measured values were interpolated or scaled from other doses, and the other elements and quantities are unchecked at this one. No measured shift was compared for Zr.", "limits": "There is no silicon channel, gate metal or fixed charge, and the layer was put at the interface by hand. The potentials have no explicit long-range electrostatics. PET-MAD's energies favour large dipoles more than r²SCAN's do, so it probably exaggerates differences between layers. The slab's free faces can set its gap. The melt's height is fixed by an assumed volume for each oxide, which the added thickness mostly repeats.", "note": "This is one small glass. Its step scatters from glass to glass by 0.6 to 1.2 V, depending on the layer, so only the mean of many is a prediction. A state's shares are as the DFT code divides it among the atoms, and another division would give other shares.", "zero_of_the_shifts": "The blank only adds HfO₂ to HfO₂, which should shift nothing, yet its vacuum step lies 0.41 ± 0.05 V from that of the stack with no layer, for an unknown cause. So the zero of these shifts is unsure by about that much, and those from the blank were mostly more negative than the measured ones. This layer's mean shift is negative from the blank and positive from the stack with no layer, so the calculation doesn't show which way it moves a threshold.", "threshold_shift_of_all_cells_V": {"mean": -0.118, "standard_error": 0.066, "cells": 128, "mean_from_the_stack_with_no_layer": 0.292}, "r2SCAN": {"vacuum_step_hafnia_less_silica_eV": -1.93, "slab_gap_eV": 4.0, "highest_filled_state_shares": {"Si": 0.01, "O": 0.95, "Hf": 0.01, "Zr": 0.04}, "lowest_empty_state_shares": {"Si": 0.0, "O": 0.36, "Hf": 0.07, "Zr": 0.56}, "threshold_shift_V": -0.652, "largest_force_left_eV_per_angstrom": 0.093, "dopants": {"Zr": {"effective_coordination_number": 5.61, "oxygen_bond_angstrom": 2.104, "share_of_its_oxygens_on_Si": 0.23, "share_of_its_oxygens_on_Hf": 0.46}}, "Si_O_Si_bridges": 44, "oxygens_on_one_Si": 8, "O_O_bonds": 0}, "structure_from_the_learned_potentials": {"cell_angstrom": [10.5, 10.5, 30.0], "elements": "Si O O O O O Si O O O O O Si Si O Si O O O Si O O O Si O Si Si Si O O Si Si O Si Si Si O O O Si Si O Si O O Si O O O O O Si O Si O O O O Si O Si O Si O O O O O O O O O O O O O O O Hf Hf O O O O O Hf Hf Hf Hf O O O O O O O Hf O Hf Hf O Hf O Hf Hf O O O O O Hf O O O O O O Hf O O O Hf O O Hf Hf O Hf O O Hf O Hf Hf O Hf O O O O O O Hf Hf O Zr O O O O O Zr Zr O Zr O O Zr Zr O O O O O O Zr O O O Zr O Zr O O O O Zr Zr Zr O", "tags": "110111110011111110000100100001110110001000001000001010101010001011100111111222121221212111212211212222212221112112122112121111122212212211122211111111111111111111111111111111111111", "positions_angstrom": [[9.48, 1.092, 11.326], [1.802, 3.647, 15.418], [5.498, 1.942, 7.569], [3.506, 8.18, 9.458], [8.308, 2.21, 11.199], [8.72, 10.123, 11.25], [2.497, 6.936, 9.182], [9.488, 1.91, 17.885], [8.62, 5.064, 6.47], [3.021, 6.167, 7.776], [3.445, 2.256, 12.417], [7.144, 4.761, 10.784], [8.292, 8.768, 12.039], [7.294, 3.381, 11.645], [3.213, 5.646, 13.225], [9.432, 4.714, 12.968], [7.936, 7.464, 11.118], [2.45, 4.68, 5.567], [6.457, 4.384, 7.798], [3.416, 8.642, 6.03], [3.221, 0.674, 7.209], [8.384, 5.961, 8.948], [1.993, 8.897, 6.826], [6.089, 3.212, 6.747], [7.972, 3.913, 13.036], [8.752, 9.887, 7.092], [2.376, 6.126, 6.261], [6.188, 8.374, 7.581], [5.011, 3.895, 5.744], [3.951, 1.888, 9.748], [3.589, 5.749, 11.633], [4.303, 2.771, 11.1], [9.232, 0.253, 5.792], [8.266, 5.938, 10.567], [4.184, 1.611, 13.766], [0.744, 7.982, 7.353], [3.233, 3.182, 7.562], [9.786, 8.64, 7.264], [1.025, 7.542, 8.88], [7.53, 5.58, 7.585], [8.826, 3.444, 6.371], [0.48, 1.343, 7.41], [0.002, 1.269, 5.85], [3.533, 9.895, 5.0], [2.377, 6.153, 10.593], [3.462, 3.5, 5.963], [7.404, 2.807, 5.899], [4.726, 8.61, 6.964], [8.807, 0.345, 8.411], [3.287, 2.171, 5.056], [9.532, 5.407, 11.471], [3.953, 1.818, 8.111], [10.445, 1.12, 12.635], [2.821, 0.724, 5.603], [5.851, 2.665, 11.556], [9.991, 2.781, 5.443], [6.981, 9.081, 13.085], [9.069, 2.975, 7.913], [4.889, 8.154, 10.294], [6.768, 6.92, 7.163], [9.789, 1.638, 8.47], [0.836, 6.633, 6.423], [5.406, 9.578, 12.79], [7.237, 9.408, 6.918], [9.477, 8.406, 13.043], [10.354, 1.526, 9.99], [2.896, 0.86, 14.422], [3.229, 7.18, 5.349], [1.272, 0.677, 5.089], [3.995, 4.327, 10.958], [9.263, 5.863, 14.115], [6.073, 8.312, 9.19], [0.96, 5.169, 20.882], [1.733, 5.234, 17.523], [8.914, 3.697, 19.512], [10.07, 5.301, 24.951], [2.012, 5.307, 24.99], [7.58, 3.559, 23.182], [2.683, 1.796, 19.548], [0.864, 0.052, 24.571], [6.296, 8.802, 21.198], [10.107, 3.551, 22.993], [2.014, 8.801, 24.99], [6.227, 5.254, 21.105], [4.814, 5.313, 24.932], [10.343, 0.083, 20.772], [3.445, 8.806, 23.455], [10.362, 3.424, 20.86], [2.478, 5.239, 19.506], [3.732, 8.705, 21.285], [4.816, 1.812, 24.933], [9.677, 4.842, 16.922], [10.106, 7.053, 22.994], [4.855, 7.058, 22.973], [0.994, 8.931, 20.781], [9.103, 10.182, 19.078], [8.698, 5.309, 23.478], [3.89, 6.845, 19.009], [8.697, 1.809, 23.478], [0.865, 7.054, 24.572], [7.583, 7.061, 23.182], [6.105, 0.061, 24.565], [4.814, 8.81, 24.929], [2.234, 8.938, 19.028], [0.866, 3.553, 24.572], [2.326, 0.053, 23.172], [4.854, 3.556, 22.977], [3.714, 3.613, 19.494], [8.952, 5.466, 21.35], [6.292, 1.827, 20.945], [6.107, 3.56, 24.565], [3.76, 7.24, 15.908], [8.985, 1.698, 21.157], [7.254, 5.311, 24.995], [3.755, 1.788, 21.315], [2.329, 3.556, 23.175], [10.07, 8.809, 24.95], [7.621, 8.742, 19.645], [4.457, 4.945, 16.668], [2.016, 1.802, 24.99], [7.144, 3.752, 15.734], [6.107, 7.061, 24.562], [6.642, 1.569, 17.431], [1.315, 7.025, 19.297], [4.961, 7.086, 20.899], [7.63, 5.305, 19.635], [1.264, 0.309, 18.88], [3.446, 1.806, 23.458], [7.257, 1.812, 25.0], [7.579, 0.062, 23.183], [5.187, 3.519, 20.878], [7.254, 8.812, 24.996], [3.445, 5.308, 23.458], [5.188, 0.027, 20.988], [2.326, 7.056, 23.17], [8.697, 8.812, 23.476], [8.974, 8.748, 21.276], [1.219, 3.276, 19.02], [0.702, 8.717, 17.547], [4.853, 0.059, 22.976], [10.074, 1.803, 24.946], [10.105, 0.049, 22.991], [10.366, 7.054, 20.884], [7.714, 1.948, 19.2], [3.651, 5.449, 21.3], [5.343, 6.732, 17.363], [6.413, 7.083, 19.429], [4.801, 6.825, 11.256], [4.326, 8.728, 13.598], [3.417, 9.373, 17.34], [1.373, 9.244, 14.846], [1.083, 2.058, 14.027], [10.311, 8.067, 14.762], [6.506, 10.484, 19.356], [5.12, 0.125, 17.7], [3.974, 1.791, 17.65], [6.527, 6.997, 15.467], [10.169, 0.113, 17.237], [0.498, 3.38, 17.075], [9.134, 6.971, 19.2], [0.15, 3.719, 13.306], [9.007, 9.799, 15.749], [0.417, 1.555, 15.857], [5.416, 10.011, 15.719], [6.605, 8.7, 17.568], [7.999, 5.49, 15.75], [1.074, 1.742, 21.007], [3.815, 10.467, 19.493], [1.079, 6.611, 15.491], [7.136, 8.896, 15.659], [7.031, 5.628, 17.616], [5.491, 3.149, 16.608], [5.345, 0.627, 13.226], [6.436, 3.588, 19.125], [9.079, 7.364, 16.296], [4.761, 2.678, 14.812], [2.79, 5.503, 15.285], [3.312, 9.171, 15.269], [0.184, 6.679, 17.499], [5.128, 9.458, 11.212]]}, "structure_after_r2SCAN": {"cell_angstrom": [10.5, 10.5, 30.0], "elements": "Si O O O O O Si O O O O O Si Si O Si O O O Si O O O Si O Si Si Si O O Si Si O Si Si Si O O O Si Si O Si O O Si O O O O O Si O Si O O O O Si O Si O Si O O O O O O O O O O O O O O O Hf Hf O O O O O Hf Hf Hf Hf O O O O O O O Hf O Hf Hf O Hf O Hf Hf O O O O O Hf O O O O O O Hf O O O Hf O O Hf Hf O Hf O O Hf O Hf Hf O Hf O O O O O O Hf Hf O Zr O O O O O Zr Zr O Zr O O Zr Zr O O O O O O Zr O O O Zr O Zr O O O O Zr Zr Zr O", "tags": "110111110011111110000100100001110110001000001000001010101010001011100111111222121221212111212211212222212221112112122112121111122212212211122211111111111111111111111111111111111111", "positions_angstrom": [[9.462, 1.025, 11.289], [1.853, 3.438, 15.08], [5.498, 1.942, 7.569], [3.498, 8.183, 9.451], [8.29, 2.151, 11.335], [8.671, 10.085, 11.106], [2.492, 6.938, 9.168], [9.65, 1.613, 17.548], [8.62, 5.064, 6.47], [3.021, 6.167, 7.776], [3.456, 2.188, 12.389], [7.205, 4.71, 10.746], [8.331, 8.71, 11.886], [7.326, 3.387, 11.688], [3.314, 5.508, 13.097], [9.681, 4.64, 12.708], [7.941, 7.385, 11.033], [2.45, 4.68, 5.567], [6.457, 4.384, 7.798], [3.416, 8.642, 6.03], [3.221, 0.674, 7.209], [8.431, 5.947, 8.888], [1.993, 8.897, 6.826], [6.089, 3.212, 6.747], [8.112, 4.043, 13.001], [8.752, 9.887, 7.092], [2.376, 6.126, 6.261], [6.188, 8.374, 7.581], [5.011, 3.895, 5.744], [4.002, 1.833, 9.749], [3.637, 5.686, 11.52], [4.326, 2.742, 11.082], [9.232, 0.253, 5.792], [8.313, 5.887, 10.482], [4.284, 1.501, 13.697], [0.744, 7.982, 7.353], [3.233, 3.182, 7.562], [9.786, 8.64, 7.264], [1.022, 7.55, 8.883], [7.53, 5.58, 7.585], [8.826, 3.444, 6.371], [0.48, 1.343, 7.41], [0.002, 1.269, 5.85], [3.533, 9.895, 5.0], [2.383, 6.136, 10.567], [3.462, 3.5, 5.963], [7.404, 2.807, 5.899], [4.726, 8.61, 6.964], [8.807, 0.345, 8.411], [3.287, 2.171, 5.056], [9.655, 5.337, 11.232], [3.953, 1.818, 8.111], [10.48, 0.914, 12.541], [2.821, 0.724, 5.603], [5.846, 2.742, 11.658], [9.991, 2.781, 5.443], [7.047, 8.989, 12.97], [9.069, 2.975, 7.913], [4.902, 8.119, 10.238], [6.768, 6.92, 7.163], [9.789, 1.638, 8.47], [0.836, 6.633, 6.423], [5.479, 9.52, 12.667], [7.237, 9.408, 6.918], [9.573, 8.347, 12.803], [10.32, 1.565, 9.992], [3.044, 0.633, 14.284], [3.229, 7.18, 5.349], [1.272, 0.677, 5.089], [3.986, 4.268, 10.812], [9.631, 5.785, 13.853], [6.104, 8.266, 9.171], [1.078, 4.862, 20.524], [1.837, 4.954, 17.185], [9.05, 3.419, 19.122], [10.183, 5.003, 24.548], [2.126, 5.009, 24.587], [7.694, 3.26, 22.779], [2.85, 1.501, 19.147], [0.978, -0.247, 24.168], [6.397, 8.505, 20.793], [10.22, 3.252, 22.59], [2.127, 8.502, 24.587], [6.354, 4.954, 20.686], [4.927, 5.015, 24.529], [10.497, -0.203, 20.377], [3.558, 8.507, 23.052], [10.505, 3.114, 20.469], [2.596, 4.955, 19.153], [3.8, 8.384, 20.874], [4.929, 1.514, 24.53], [9.786, 4.58, 16.52], [10.22, 6.754, 22.591], [4.969, 6.759, 22.57], [1.104, 8.633, 20.424], [9.257, 9.892, 18.69], [8.811, 5.01, 23.075], [3.977, 6.647, 18.653], [8.81, 1.51, 23.075], [0.978, 6.755, 24.169], [7.696, 6.762, 22.779], [6.219, -0.237, 24.162], [4.928, 8.512, 24.526], [2.432, 8.605, 18.757], [0.979, 3.254, 24.17], [2.44, -0.245, 22.769], [4.968, 3.258, 22.574], [3.853, 3.349, 19.104], [9.055, 5.19, 20.949], [6.443, 1.571, 20.574], [6.22, 3.261, 24.162], [3.953, 7.019, 15.618], [9.12, 1.396, 20.752], [7.368, 5.012, 24.592], [3.898, 1.511, 20.919], [2.442, 3.258, 22.772], [10.183, 8.511, 24.547], [7.761, 8.45, 19.255], [4.548, 4.731, 16.477], [2.129, 1.504, 24.587], [7.289, 3.44, 15.451], [6.22, 6.762, 24.159], [6.818, 1.257, 17.064], [1.428, 6.718, 18.968], [5.083, 6.806, 20.501], [7.76, 5.013, 19.221], [1.442, 0.016, 18.547], [3.559, 1.507, 23.055], [7.37, 1.514, 24.597], [7.692, -0.236, 22.78], [5.317, 3.234, 20.486], [7.367, 8.514, 24.593], [3.558, 5.01, 23.055], [5.371, -0.218, 20.606], [2.439, 6.757, 22.768], [8.81, 8.513, 23.073], [9.084, 8.448, 20.889], [1.361, 2.99, 18.676], [0.833, 8.424, 17.26], [4.967, -0.24, 22.574], [10.187, 1.504, 24.543], [10.218, -0.249, 22.588], [10.473, 6.756, 20.504], [7.906, 1.626, 18.803], [3.777, 5.158, 20.91], [5.491, 6.507, 17.004], [6.536, 6.781, 19.035], [4.847, 6.758, 11.148], [4.364, 8.602, 13.33], [3.53, 9.14, 17.035], [1.42, 9.104, 14.635], [1.275, 1.885, 13.733], [10.427, 7.835, 14.471], [6.701, 10.221, 19.004], [5.295, -0.16, 17.34], [4.16, 1.516, 17.36], [6.691, 6.722, 15.082], [10.397, -0.183, 16.866], [0.58, 3.107, 16.749], [9.244, 6.684, 18.815], [0.301, 3.529, 12.911], [9.158, 9.531, 15.452], [0.581, 1.319, 15.548], [5.561, 9.709, 15.401], [6.734, 8.431, 17.233], [8.131, 5.186, 15.304], [1.21, 1.45, 20.652], [3.999, 10.176, 19.148], [1.279, 6.467, 15.256], [7.314, 8.616, 15.322], [7.16, 5.33, 17.196], [5.715, 2.984, 16.511], [5.451, 0.568, 13.095], [6.562, 3.279, 18.687], [9.168, 7.11, 15.974], [4.806, 2.585, 14.728], [2.931, 5.262, 15.127], [3.357, 8.942, 15.011], [0.288, 6.422, 17.162], [5.203, 9.453, 11.091]]}, "run_times": ["melt and quench of 2 cells with the learned potential PET-MAD, 64 runs (180 atoms): 3,702 to 5,894 s each on 4 vCPUs (AMD EPYC, Intel Xeon).", "r²SCAN relaxation, 128 runs (180 atoms): 91 to 1,520 s each on 16 vCPUs (AMD EPYC, Intel Xeon).", "HSE06 single point, 4 runs (180 atoms): 464 to 622 s each on 16 vCPUs (AMD EPYC)."]}